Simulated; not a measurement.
{"formula": "PrAlH6", "space_group": "R-3m", "property": "Bader charges", "method": {"name": "r²SCAN, with Bader's analysis of the density", "program": "our DFT code", "known_error": "In our tests on ten compounds of lanthanides with 4f in the core, our DFT code's charge on the lanthanide was 0.03 to 0.08 e higher than VASP's, and no other element's differed by more."}, "notes": ["A Bader charge is not an oxidation state: in a salt it's usually smaller, and in an alloy it also counts how the atoms share the space.", "Our own script averages the atoms' charges, and gives any maximum of the density on a bond between two like atoms of a non-metal or metalloid to those atoms.", "The remaining notes are on the crystal's structure and ground state.", "Pr is calculated as trivalent, with its 4f electrons held in the core, so their moment and levels are left out. Its PAW file is pslibrary's, regenerated with an added f projector that was set by agreement with VASP.", "The gap in r²SCAN is usually too narrow, but the 4f levels that are left out, above all Pr's and Tb's, can really lie inside a wide gap, and make the real one narrower still."], "structure": {"cell": {"a": 6.474, "c": 6.234}, "sites": [["Pr", "3a", 0, 0, 0], ["Al", "3b", 0, 0, 0.5], ["H", "18h", 0.1186, 0.8814, 0.6747]], "relaxed_in": "r²SCAN", "starting_structure": "a calculated one from the Materials Project"}, "values": {"mean_charges_e": {"Pr": 1.96, "Al": 2.36, "H": -0.72}, "mean_basin_volumes_Å3": {"Pr": 18.5, "Al": 4.4, "H": 8.7}}, "ground_state": {"method": "r²SCAN", "program": "our DFT code", "energy_above_hull_meV_per_atom": 0, "magnetic_order_without_4f_moments": "none"}, "run_times": {"this_property": ["Our DFT code, r²SCAN single point with Bader charges (8 atoms, 540 k-points): 7 s on 4 vCPUs (AMD EPYC)."]}}